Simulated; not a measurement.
{"formula": "La2Mg3Sn4", "space_group": "Cmce", "property": "orbital make-up of the electronic states", "method": {"name": "r²SCAN, with Löwdin's projections of the states", "program": "our DFT code", "known_error": "In our tests on 61 crystals, our DFT code and VASP agreed within 0.05 eV on a centre and 1 point on a share nine times in ten, but another choice of orbitals often changes a share by 10 to 60% of itself, and typically moves a centre by 0.1 eV, or by 0.3 for an early metal's d and 0.7 for a metal's p."}, "notes": ["Our DFT code projects the states on free atoms' orbitals, made orthogonal by Löwdin's method, and our own script averages over energy, so counts and shares are approximate.", "A shell's centre is the mean energy of the middle 80% of its filled states, over all its element's atoms, and its marks are the means around their 10% and 90% points. Its count includes its share of the bonds, so a formally empty shell has one too.", "Energies are from the Fermi level, and states are counted down to −12 eV, or −17 for La 5d, Sn 5s and Sn 5p. A shell may have gaps between its marks, so its centre is a mean and needn't be a level. Weight in a distant band can pull a mark far out, and the centre too.", "Densities of states are of both spins, and are converged to about 5%, except beside narrow peaks and in dips. Those at the Fermi level are averaged over about 0.1 eV, so beside a steep edge they take in its tail.", "The rest of the states lies in shells that aren't named, such as most elements' outer s, or in no orbital, as between the atoms. Most metals' empty p shells aren't projected on, so their neighbours' counts and shares take in part of that weight.", "The d shell of La is wide enough to take in part of the neighbours' states, so its weight in the filled states and at the Fermi level can be too high.", "The f shell of La is empty in the free atom, so its count is mixed in from other states, and its weight in the filled states and at the Fermi level depends much on the projection.", "These states are calculated without spin–orbit coupling, which would split Sn 5p."], "values": {"filled_shells": {"La 5d": {"electrons_per_atom": 2.3, "centre_eV": -1.92, "lower_mark_eV": -6.3, "upper_mark_eV": -0.4}, "La 4f": {"electrons_per_atom": 0.2, "centre_eV": -1.09, "lower_mark_eV": -3.8, "upper_mark_eV": -0.1}, "Sn 5s": {"electrons_per_atom": 1.6, "centre_eV": -7.15, "lower_mark_eV": -8.7, "upper_mark_eV": -3.6}, "Sn 5p": {"electrons_per_atom": 3.3, "centre_eV": -2.01, "lower_mark_eV": -4.5, "upper_mark_eV": -0.5}}, "states_at_the_fermi_level_per_eV_per_atom": 0.41, "mean_states_per_eV_per_atom_in_ranges_from_the_fermi_level": {"−1.5 to 0 eV": 0.63, "−0.3 to 0 eV": 0.45, "0 to 0.3 eV": 0.48, "0 to 1.5 eV": 0.41}, "shares_at_the_fermi_level_percent": {"Sn 5p": 58, "La 5d": 24, "La 4f": 6, "Sn 5s": 4, "the rest": 8}, "states_at_the_fermi_level_per_eV_per_atom_of_its_element": {"La 5d": 0.44, "La 4f": 0.12, "Sn 5s": 0.04, "Sn 5p": 0.54}}, "structure": {"cell": {"a": 6.489, "b": 16.924, "c": 8.721}, "sites": [["La", "8f", 0, 0.1147, 0.4171], ["Mg", "4a", 0, 0, 0], ["Mg", "8e", 0.25, 0.286, 0.25], ["Sn", "8e", 0.25, 0.4542, 0.25], ["Sn", "8f", 0, 0.1858, 0.0501]], "relaxed_in": "r²SCAN", "starting_structure": "a calculated one from the Alexandria database"}, "ground_state": {"method": "r²SCAN", "program": "our DFT code", "energy_above_hull_meV_per_atom": 33, "magnetic_order": "none"}, "notes_on_the_results": {"notes": ["Within 1.5 eV of the Fermi level the density of states, per eV and atom and averaged over about 0.1 eV, is highest (0.82) at −0.90 eV. Within 1.5 eV of the Fermi level it is lowest (0.15) at +0.60 eV."]}, "run_times": {"this_property": ["Our DFT code, r²SCAN single point with density of states (18 atoms, 144 k-points, 968-point k-mesh for the density of states): 92 s on 16 vCPUs (AMD EPYC)."]}}